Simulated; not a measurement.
{"material": "amorphous Bi₆₂Si₂₅Ti₁₃ oxide", "family": "optical oxide films and glasses", "design": {"base": "Bi", "second": "Si", "second_percent": 25, "third": "Ti", "third_percent": 13, "fourth": null, "fourth_percent": 0}, "nominal_atomic_percent": {"Bi": 23.05, "O": 62.83, "Si": 9.29, "Ti": 4.83}, "method": "One cell of this glass, which learned potentials quenched from the melt and DFT then relaxed. One cell's values scatter about the glass's. Springs kept the hot anions from pairing. So fast a quench leaves more disorder than a real glass has, and the composition may really crystallise or unmix. VASP then calculated the cells in r²SCAN+rVV10 at one k-point, without spin. A cell counts as relaxed if no force is over 0.15 eV/Å. A learned potential proposes how the ions follow a strain or a field, and directions in which it slides are pinned. That can leave one cell's modulus a fifth too high. The moduli are Voigt's averages, an upper bound. Neighbours are counted within 1.32 times the cation's usual distance to its three nearest anions, and their means are over the cations. The mean bond length averages each kind of bond's median. The formation energy is from the elements' crystals and molecules, whose runs had their own cutoff and k-meshes, with no correction. The electrons' responses are plain r²SCAN's. ε∞ and the Born charges are from our DFT code, by perturbation theory on a 3×3×3 mesh, and the ions' part of κ from its r²SCAN+rVV10 forces at one k-point. For the charges and the ions' part, our DFT code first relaxed each cell's atoms and volume again, in r²SCAN+rVV10. ε∞, the other values and any relaxed structure shown are of the cells as VASP had relaxed them. The spectrum is VASP's, of independent electrons on a 2×2×2 mesh, with the empty bands raised by HSE06's shift. Tauc's line is fitted where α is 30,000 to 200,000 per cm, and no gap is given where it ends well below the cells' lowest transitions. The index is at 633 nm, from our DFT code's ε∞, with that spectrum's dispersion.", "check_against_measurements": {"summary": "Against measurements on dense films and bulk glasses of oxides and oxynitrides, this method's mean error, and its root-mean-square error in a change, were: density 1% low and 5% (45 cases); Young's modulus 18% low and 21% (29 cases); index 1% high and 3% (34 cases); dielectric constant κ 3% low and 37% (76 cases); Tauc gap 13% low and 23% (31 cases, and 1 with no value). Over amorphous materials of all sorts, they were 1% high and 2% for 50 bond lengths, and 1% high and 13% for 53 coordination numbers. No formation energy or thermal conductivity was compared. Those cases had ε∞, the Born charges and the forces from VASP, so the index and κ with our DFT code's haven't been compared with measurements.", "properties": {"density": {"bar": "met", "least_change_taken_as_resolved": "12%"}, "Young's modulus": {"bar": "missed, with an error in a change of 21% (23% among films), against a bar of 11% and 64% for predicting no change", "least_change_taken_as_resolved": "26%"}, "refractive index": {"bar": "missed, with an error in a change of 4.1% among films, against a bar of 3.5% and 19% for predicting no change", "least_change_taken_as_resolved": "7%"}, "dielectric constant κ": {"bar": "missed, with an error in a change of 37% (45% among films), against a bar of 15% and 90% for predicting no change", "least_change_taken_as_resolved": "57%"}, "Tauc gap": {"bar": "missed, with an error in a change of 23%, against a bar of 9% and 39% for predicting no change", "least_change_taken_as_resolved": "26%"}, "mean bond length": {"bar": "missed, with an error in a change of 2.7% among films, against a bar of 2% and 22% for predicting no change", "least_change_taken_as_resolved": "4%"}, "mean coordination number": {"bar": "missed, with an error in a change of 13% (15% among films), against a bar of 10% and 69% for predicting no change", "least_change_taken_as_resolved": "17%"}}}, "atoms_in_the_cell": {"Bi": 24, "O": 64, "Si": 10, "Ti": 4}, "density_g_per_cm3": 6.899, "mean_coordination": 5.0, "mean_bond_length_angstrom": 2.123, "formation_energy_ev_per_atom": -2.049, "static_dielectric_constant": 25.031, "refractive_index": 2.174, "tauc_gap_ev": 3.763, "electronic_dielectric_constant": 4.474, "hse06_gap_between_levels_at_gamma_ev": 3.753, "failures": ["It gave no elastic constants. They came out unstable, which this method's noise can cause."], "structure_from_the_learned_potential": {"cubic_cell_side_angstrom": 11.729, "positions_angstrom": {"Bi": [[0.769, 0.005, 2.94], [4.828, 6.956, 7.221], [1.616, 7.329, 1.121], [5.458, 10.707, 7.911], [10.364, 5.945, 4.847], [6.136, 0.794, 3.888], [9.502, 2.447, 4.022], [9.485, 1.498, 11.408], [8.405, 0.473, 6.983], [1.342, 2.849, 11.396], [3.633, 1.684, 6.624], [7.205, 6.335, 3.47], [8.794, 8.997, 10.126], [1.874, 8.243, 4.909], [1.385, 4.539, 3.248], [6.731, 9.158, 1.671], [6.336, 6.314, 11.109], [1.331, 5.302, 7.335], [10.469, 9.078, 6.581], [10.111, 3.752, 8.593], [6.206, 0.235, 11.657], [10.375, 4.993, 0.888], [6.821, 2.535, 9.001], [1.717, 8.772, 8.795]], "O": [[8.879, 5.375, 8.03], [2.089, 4.01, 9.779], [4.717, 9.528, 0.732], [9.189, 7.14, 3.077], [2.275, 9.195, 2.295], [2.764, 11.499, 0.678], [11.469, 0.442, 7.378], [7.009, 2.68, 3.223], [1.174, 10.866, 9.411], [0.947, 5.029, 1.101], [7.62, 2.084, 0.77], [3.566, 5.407, 8.274], [3.889, 2.519, 3.761], [8.084, 1.356, 5.139], [6.475, 6.261, 8.87], [2.424, 1.346, 10.29], [2.94, 11.681, 3.283], [5.07, 0.786, 1.885], [0.677, 7.557, 10.4], [1.402, 1.911, 2.298], [11.192, 5.067, 10.256], [8.141, 4.587, 1.894], [5.758, 3.9, 1.098], [6.826, 8.418, 3.999], [11.32, 7.737, 1.619], [0.835, 0.389, 4.977], [2.763, 9.327, 10.698], [4.594, 4.317, 10.531], [10.953, 4.836, 3.12], [9.543, 10.666, 5.257], [2.39, 6.939, 6.523], [8.856, 8.544, 0.865], [1.891, 6.619, 3.235], [9.78, 7.182, 10.314], [6.364, 7.047, 1.697], [10.586, 2.905, 0.858], [7.745, 11.168, 3.145], [11.354, 7.775, 4.922], [4.419, 8.307, 5.302], [3.587, 11.509, 7.536], [8.59, 2.453, 7.687], [3.319, 2.977, 0.807], [4.17, 2.847, 8.351], [6.039, 10.403, 5.718], [0.779, 9.404, 6.736], [4.418, 8.629, 8.642], [5.278, 1.958, 10.982], [10.423, 10.329, 8.78], [6.643, 8.496, 10.86], [1.577, 2.249, 6.751], [7.515, 0.738, 9.913], [11.522, 6.726, 8.142], [7.103, 6.608, 6.395], [10.84, 2.32, 5.683], [5.015, 10.017, 3.306], [10.116, 0.575, 3.206], [0.506, 5.089, 5.368], [11.124, 1.116, 9.855], [10.011, 9.729, 2.87], [4.384, 7.067, 11.072], [8.328, 8.084, 8.225], [6.281, 1.06, 7.406], [4.689, 11.04, 10.226], [8.933, 3.221, 10.254]], "Si": [[0.338, 1.357, 6.16], [3.594, 4.1, 9.217], [11.213, 6.63, 9.781], [9.268, 10.943, 3.677], [9.89, 8.297, 2.078], [4.717, 3.245, 0.041], [11.488, 11.576, 8.906], [7.169, 3.303, 1.731], [7.775, 6.562, 7.872], [5.556, 9.26, 4.664]], "Ti": [[3.567, 10.353, 2.023], [4.519, 8.815, 10.639], [3.353, 1.638, 2.413], [2.817, 11.402, 10.592]]}}, "structure_relaxed_by_dft": {"cubic_cell_side_angstrom": 11.616, "positions_angstrom": {"Bi": [[0.757, 0.029, 2.911], [4.756, 6.886, 7.112], [1.652, 7.236, 1.02], [5.4, 10.567, 7.906], [10.302, 5.814, 4.86], [6.077, 0.76, 3.9], [9.37, 2.476, 3.928], [9.376, 1.45, 11.302], [8.303, 0.378, 6.922], [1.26, 2.905, 11.318], [3.559, 1.57, 6.526], [7.113, 6.21, 3.498], [8.664, 8.924, 10.029], [1.89, 8.145, 4.78], [1.465, 4.454, 3.236], [6.704, 9.033, 1.673], [6.297, 6.223, 10.996], [1.329, 5.261, 7.334], [10.354, 8.952, 6.556], [10.041, 3.633, 8.504], [6.148, 0.194, 11.57], [10.259, 4.972, 0.928], [6.72, 2.505, 8.883], [1.67, 8.678, 8.624]], "O": [[8.889, 5.323, 7.841], [2.064, 4.01, 9.624], [4.671, 9.456, 0.744], [9.123, 7.015, 3.107], [2.226, 9.15, 2.327], [2.673, 11.412, 0.695], [11.265, 0.548, 7.28], [6.852, 2.723, 3.251], [1.136, 10.809, 9.307], [0.992, 4.988, 1.065], [7.537, 1.997, 0.846], [3.59, 5.178, 7.982], [3.795, 2.626, 3.731], [8.006, 1.289, 5.062], [6.439, 6.143, 8.718], [2.408, 1.375, 10.198], [2.94, 0.02, 3.293], [5.011, 0.826, 1.86], [0.651, 7.448, 10.421], [1.374, 1.951, 2.214], [11.085, 4.988, 10.136], [8.103, 4.515, 1.902], [5.728, 3.907, 1.037], [6.792, 8.33, 3.936], [11.247, 7.577, 1.652], [0.892, 0.541, 4.941], [2.688, 9.222, 10.649], [4.574, 4.269, 10.352], [10.886, 4.711, 3.103], [9.457, 10.565, 5.226], [2.386, 6.975, 6.573], [8.799, 8.43, 0.883], [2.008, 6.543, 3.214], [9.612, 7.072, 10.248], [6.282, 6.921, 1.678], [10.494, 2.864, 0.858], [7.674, 11.034, 3.088], [11.267, 7.671, 4.904], [4.372, 8.183, 5.177], [3.485, 11.295, 7.494], [8.501, 2.387, 7.575], [3.288, 3.004, 0.787], [4.145, 2.665, 8.283], [6.021, 10.258, 5.708], [0.758, 9.424, 6.703], [4.283, 8.533, 8.554], [5.248, 1.93, 10.858], [10.265, 10.295, 8.696], [6.556, 8.411, 10.731], [1.547, 2.337, 6.773], [7.443, 0.678, 9.79], [11.416, 6.818, 8.115], [7.097, 6.505, 6.218], [10.742, 2.476, 5.591], [5.0, 9.984, 3.29], [10.039, 0.579, 3.156], [0.637, 5.058, 5.311], [11.022, 1.195, 9.753], [9.963, 9.613, 2.873], [4.309, 6.951, 10.986], [8.233, 8.012, 8.098], [6.157, 1.021, 7.286], [4.614, 10.918, 10.139], [8.788, 3.183, 10.168]], "Si": [[0.312, 1.483, 6.106], [3.569, 3.97, 9.06], [11.074, 6.573, 9.734], [9.197, 10.839, 3.645], [9.828, 8.168, 2.106], [4.677, 3.227, 0.004], [11.351, 11.526, 8.795], [7.08, 3.266, 1.741], [7.732, 6.468, 7.72], [5.527, 9.164, 4.614]], "Ti": [[3.522, 10.291, 2.019], [4.416, 8.714, 10.576], [3.32, 1.685, 2.393], [2.735, 11.319, 10.481]]}}, "run_times": ["r²SCAN response to a field in our DFT code, 8 runs (97 to 102 atoms): 30 to 38 s each on one H100.", "r²SCAN+rVV10 relaxation in our DFT code, 4 runs (97 to 102 atoms): 67 to 291 s each on 8 vCPUs (AMD EPYC, Intel Xeon).", "r²SCAN+rVV10 force constants in our DFT code, along moves proposed by the learned potential PET-MAD-S 1.6, 4 runs (97 to 102 atoms): 168 to 414 s each on 8 vCPUs (AMD EPYC, Intel Xeon)."]}